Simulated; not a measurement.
{"formula": "C8H6O5Zn", "space_group": "C2/c", "property": "orbital make-up of the electronic states", "method": {"name": "r²SCAN+rVV10, with Löwdin's projections of the states", "program": "our DFT code", "known_error": "In our tests on 61 crystals, our DFT code and VASP agreed within 0.05 eV on a centre and 1 point on a share nine times in ten, but another choice of orbitals often changes a share by 10 to 60% of itself, and typically moves a centre by 0.1 eV, or by 0.3 for an early metal's d and 0.7 for a metal's p."}, "notes": ["Our DFT code projects the states on free atoms' orbitals, made orthogonal by Löwdin's method, and our own script averages over energy, so counts and shares are approximate.", "A shell's centre is the mean energy of the middle 80% of its filled states, over all its element's atoms, and its marks are the means around their 10% and 90% points. Its count includes its share of the bonds, so a formally empty shell has one too.", "What a shell has below the lowest energy that is counted, as in the 2s bands of N, O and F, is left out, so its count can be short.", "In our tests against measurement (in arXiv:1505.05245 and arXiv:2007.11150), r²SCAN put the d states of Zn and Cd 1.6 to 3.2 eV too high.", "Energies are from the valence-band top, and states are counted down to −12 eV, or −17 for Zn 3d. A shell may have gaps between its marks, so its centre is a mean and needn't be a level. Weight in a distant band can pull a mark far out, and the centre too.", "The shares of the highest filled and the lowest empty state are means over any states that are degenerate with them. Those within 0.3 eV can differ, since a flatter band nearby can outweigh that state.", "The rest of the states lies in shells that aren't named, such as most elements' outer s, or in no orbital, as between the atoms. Most metals' empty p shells aren't projected on, so their neighbours' counts and shares take in part of that weight.", "The remaining notes are on the crystal's structure and ground state.", "The gap in r²SCAN+rVV10 is typically 20 to 30% too narrow, by our tests."], "values": {"filled_shells": {"Zn 3d": {"electrons_per_atom": 9.9, "centre_eV": -4.19, "lower_mark_eV": -5.9, "upper_mark_eV": -2.4}, "H 1s": {"electrons_per_atom": 0.6, "centre_eV": -5.69, "lower_mark_eV": -9.1, "upper_mark_eV": -2.4}, "C 2p": {"electrons_per_atom": 2.6, "centre_eV": -4.48, "lower_mark_eV": -9.2, "upper_mark_eV": -0.6}, "O 2p": {"electrons_per_atom": 4.9, "centre_eV": -3.52, "lower_mark_eV": -7.6, "upper_mark_eV": -0.7}}, "shares_within_0.3_eV_of_the_valence_band_top_percent": {"C 2p": 92, "O 2p": 7, "Zn 3d": 1}, "shares_within_0.3_eV_of_the_conduction_band_bottom_percent": {"C 2p": 73, "O 2p": 22, "H 1s": 1, "the rest": 4}, "shares_of_the_highest_filled_state_percent": {"C 2p": 97, "O 2p": 2}, "shares_of_the_lowest_empty_state_percent": {"C 2p": 73, "O 2p": 21, "H 1s": 1, "the rest": 4}}, "structure": {"cell": {"a": 17.934, "b": 6.446, "c": 6.862, "beta": 92.5}, "sites": [["Zn", "4e", 0, 0.1897, 0.25], ["H", "8f", 0.0231, 0.4095, 0.848], ["H", "8f", 0.1392, 0.4626, 0.0701], ["H", "8f", 0.233, 0.1046, 0.3661], ["C", "8f", 0.1024, 0.0851, 0.9257], ["C", "8f", 0.1787, 0.1708, 0.9632], ["C", "8f", 0.1879, 0.3709, 0.0388], ["C", "8f", 0.2411, 0.0503, 0.9245], ["O", "4e", 0, 0.4959, 0.25], ["O", "8f", 0.0459, 0.193, 0.9653], ["O", "8f", 0.0972, 0.0947, 0.3525]], "relaxed_in": "r²SCAN+rVV10", "starting_structure": "a measured one from the Crystallography Open Database"}, "ground_state": {"method": "r²SCAN+rVV10", "program": "our DFT code", "energy_above_hull_meV_per_atom": 148, "magnetic_order": "none"}, "run_times": {"this_property": ["Our DFT code, r²SCAN+rVV10 single point with density of states (40 atoms, 4×4×4 k-mesh, 648-point k-mesh for the density of states): 70 s on 16 vCPUs (AMD EPYC)."]}}